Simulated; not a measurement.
{"formula": "Mg2Ag5Ga4", "space_group": "Immm", "property": "plasma frequency and Fermi velocity", "method": {"name": "r²SCAN", "program": "The DFT code and BoltzTraP2 26.3.1", "known_error": "In our tests on 28 metals, its plasma frequencies missed the measured ones by 13% in the median and were mostly too high, most of all in the magnets Fe and FeSn, at 1.7 and 2.6 times the measured."}, "notes": ["BoltzTraP2 interpolated the bands from 3357 irreducible k-points. The sums over the Fermi surface are at 300 K, without spin–orbit coupling. The plasma frequency is Drude's, unscreened. All electrons are taken to have one mean free path λ, which isn't calculated. Correlations that make electrons heavier are left out."], "values": {"plasma_frequency_eV": 5.69, "rms_fermi_velocity_1e5_m_per_s": 9.21, "resistivity_times_mean_free_path_1e-16_ohm_m2": 14.8, "lowest_plasma_frequency_eV": 4.88, "highest_plasma_frequency_eV": 6.08, "resistivity_times_mean_free_path_along_best_axis_1e-16_ohm_m2": 13.1, "resistivity_times_mean_free_path_along_worst_axis_1e-16_ohm_m2": 18.5}, "structure": {"cell": {"a": 5.44, "b": 8.533, "c": 8.86}, "sites": [["Mg", "4i", 0, 0, 0.254], ["Ag", "2b", 0, 0.5, 0.5], ["Ag", "8n", 0.2514, 0.3058, 0], ["Ga", "8l", 0, 0.3361, 0.2542]], "relaxed_in": "r²SCAN", "starting_structure": "a calculated one from the Alexandria database"}, "ground_state": {"method": "r²SCAN", "program": "dft", "energy_above_hull_meV_per_atom": 82, "magnetic_order": "none"}, "notes_on_the_results": {"notes": ["The plasma frequency is 6.08 eV along b, 6.03 along c and 4.88 along a, with a root mean square of 5.69. On their own k-mesh, these sums have 0.27 states per eV and atom at the Fermi level.", "The resistivity times λ is 13.1 × 10⁻¹⁶ Ω m² along b, 13.8 along c and 18.5 along a, with a harmonic mean of 14.8.", "The remaining notes are on the crystal's structure and ground state.", "The crystal's relaxation began in space group C2/m with 11 atoms in the primitive cell, and ended within 0.03 Å of the higher symmetry of space group Immm."]}, "run_times": {"this_property": ["r²SCAN single point with band energies, 11 runs (11 atoms, 256 k-points): from 5 s (bands at 71 k-points) to 36 s (bands at 1,119 k-points) on 16 vCPUs, summing to 4.6 min.", "BoltzTraP2, band interpolation and Boltzmann transport, 4 runs (11 atoms, 6 bands): from 8 s (71 irreducible k-points) to 17 s (1,245 irreducible k-points) on 4 vCPUs (AMD EPYC), summing to 45 s.", "BoltzTraP2, band interpolation and Boltzmann transport (11 atoms, 6 bands, 3,357 irreducible k-points): 41 s on 32 vCPUs (Intel Xeon).", "Together these used 99 vCPU-minutes."]}}